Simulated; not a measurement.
{"formula": "HfZrN2", "space_group": "P4/mmm", "property": "band gap", "method": {"name": "HSE06, without phonons or spin–orbit coupling", "program": "dft", "known_error": "In our tests HSE06 closed several narrow gaps, of up to 0.3 eV, and an optical one of 0.75 eV. A zero can also be false where the real crystal has a lower symmetry."}, "notes": ["The calculation keeps the crystal's symmetry, so it could miss a gap that needs orbitals or charges to order, or atoms to pair."], "structure": {"cell": {"a": 3.221, "c": 4.556}, "sites": [["Hf", "1a", 0, 0, 0], ["Zr", "1d", 0.5, 0.5, 0.5], ["N", "1b", 0, 0, 0.5], ["N", "1c", 0.5, 0.5, 0]], "relaxed_in": "r²SCAN", "starting_structure": "a calculated one from the Open Quantum Materials Database"}, "values": {"band_gap_eV": 0.0}, "ground_state": {"method": "r²SCAN", "program": "dft", "energy_above_hull_meV_per_atom": 64, "band_gap_eV": 0.0, "band_gap_with_spin_orbit_eV": 0.0, "magnetic_order": "none"}, "notes_on_the_results": {"notes": ["The remaining notes are on the crystal's structure and ground state.", "The crystal lies 64 meV per atom above another structure of this formula, one from Alexandria in space group P6_3/mmc."]}, "run_times": {"this_property": ["HSE06 single point with band energies (4 atoms, 432 k-points, bands at 6 k-points): 20 s on 16 vCPUs (Intel Xeon)."]}}